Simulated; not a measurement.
{"formula": "AgBiSe2", "space_group": "R-3m", "property": "point defect", "of": {"defect": "interstitial Ag"}, "method": {"name": "r²SCAN supercell at one k-point, searched from several starting structures in PBEsol, corrected for its size, and set against HSE06's band edges", "program": "VASP 6.6.1, with our DFT code for the band edges and the permittivity, and pydefect 0.10.1 for the correction"}, "notes": ["Charges from +3 to −1 were calculated, in a supercell of 48 atoms whose images lie 10.9 Å apart. There, at one mean-value k-point, away from Γ, VASP relaxed nine defect structures with PBEsol, and then, with r²SCAN, the best at each charge that the defect held. A relaxation stops, often at its first step in the second functional, once it is predicted to gain under 4 meV more in the first or 8 meV in the second, and that gain is counted. One that runs out of steps may have up to 50 meV left. The size correction (after Kumagai and Oba) uses a static permittivity of 41 to 105 by axis.", "Where Ag has a partly filled d or f shell, its levels are less sure, since r²SCAN misplaces such a shell.", "Only its likeliest places were calculated, so a lower one may have been missed. Only the nearest neighbours are listed, so longer bonds may be left out.", "The remaining notes are on the crystal's structure and ground state.", "A measured crystal that otherwise matches it is reported with a distortion to a lower symmetry, which the calculated one lacks.", "r²SCAN puts Cu's and Ag's filled d levels too high, so such a compound's gap is typically 0.6 to 1.1 eV too narrow, and can close.", "With spin–orbit coupling a gap in r²SCAN is usually too narrow, so it needn't be nearer the real one than the gap without."], "caution": "The crystal's structure or ground state is in some doubt; see the notes after the results.", "structure": {"cell": {"a": 4.171, "c": 19.801}, "sites": [["Ag", "3a", 0, 0, 0], ["Bi", "3b", 0, 0, 0.5], ["Se", "6c", 0, 0, 0.2538]], "relaxed_in": "r²SCAN", "starting_structure": "a measured one from the Crystallography Open Database"}, "values": {"host_band_gap_eV": 0.72, "stable_charges": [1, 0], "transition_levels": [{"charges": "+1/0", "above_valence_band_eV": 0.72, "below_conduction_band_eV": 0.0, "kind": "shallow donor"}], "formation_energy_with_fermi_level_at_valence_band_top_eV": {"+1": 0.45, "0": 1.17}, "formation_energy_with_fermi_level_in_mid_gap_eV": 0.81, "growth_for_these_energies": {"favours_the_defect": "most", "chemical_potentials_from_elements_at_0_K_eV": {"Ag": 0.0}, "in_equilibrium_with": ["elemental Ag"]}, "opposite_growth": {"chemical_potentials_from_elements_at_0_K_eV": {"Ag": -0.19}, "in_equilibrium_with": ["solid AgSe₂ (structure by analogy)", "solid Bi₂Se₃ from the Materials Project"], "adds_to_formation_energy_eV": 0.19}}, "ground_state": {"method": "r²SCAN", "program": "our DFT code", "energy_above_hull_meV_per_atom": 0, "magnetic_order": "none"}, "notes_on_the_results": {"notes": ["Aligned by the mean electrostatic potential, HSE06's valence-band top lies 0.24 eV below r²SCAN's, and its conduction-band bottom level with r²SCAN's, whose gap is 0.48 eV with the supercell's settings. These values leave out spin–orbit coupling, which narrows the ground state's gap by 0.28 eV. Unless it is said below, a deep level stays put while those edges move, so its depth changes by that edge's shift.", "The level (+1/0) is shallow: no deeper state of its electron was found by a search that began in PBEsol, and a hydrogen-like model with a calculated band mass of 0.19 free-electron masses binds it by under 0.01 eV.", "At a charge of +1, it has 4 Se at 2.51 to 2.71 Å, 3 Ag at 2.78 to 2.82 Å and 1 Bi at 3.01 Å.", "The remaining notes are on the crystal's structure and ground state.", "The crystal's relaxation began in space group P-3m1 with 12 atoms in the primitive cell, and ended within 0.03 Å of the higher symmetry of space group R-3m.", "Learned potentials relaxed some other structures of this formula and put them higher, and DFT didn't calculate them, so one may still be lower."], "on_the_method": {"known_error": "This sort of defect wasn't checked systematically, but donors' levels deeper than 0.1 eV were 0.4 eV from measured ones on average, and anion vacancies' 0.6 eV; formation energies were 0.5 eV off for Schottky and Frenkel pairs, nearly all in halides, and a like calculation of neutral oxygen vacancies was 0.8 eV off."}}, "run_times": {"this_property": ["Our DFT code, HSE06 single point with band energies (4 atoms, 196 k-points, bands at 7 k-points): 80 s on 16 vCPUs (AMD EPYC).", "Our DFT code, HSE06 single point (4 atoms, 196 k-points): 23 s on 16 vCPUs (AMD EPYC).", "Our DFT code, r²SCAN single point with band energies (4 atoms, 196 k-points, bands at 4 k-points): 7 s on 4 vCPUs (AMD EPYC).", "Our DFT code, r²SCAN DFPT Γ-point phonons, permittivity and Born charges with their ground state (4 atoms, 256 k-points, 1,372-point k-mesh for the density and further k-points of its own for the field's response): 53 s on 16 vCPUs (AMD EPYC).", "pydefect, finite-size charge corrections, 9 runs: 2 to 3 s each on 4 vCPUs, summing to 24 s.", "Its runs, timed or not, include those on the perfect crystal, and any on an element, but not those behind its hull of competing phases."]}}